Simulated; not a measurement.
{"formula": "La3Ni2Rh7", "space_group": "R-3m", "property": "plasma frequency and Fermi velocity", "method": {"name": "r²SCAN", "program": "The DFT code and BoltzTraP2 26.3.1", "known_error": "In our tests on 28 metals, its plasma frequencies missed the measured ones by 13% in the median and were mostly too high, most of all in the magnets Fe and FeSn, at 1.7 and 2.6 times the measured."}, "notes": ["BoltzTraP2 interpolated the bands from 728 irreducible k-points. The sums over the Fermi surface are at 300 K, without spin–orbit coupling. The plasma frequency is Drude's, unscreened. All electrons are taken to have one mean free path λ, which isn't calculated. Correlations that make electrons heavier are left out."], "structure": {"cell": {"a": 5.313, "c": 25.635}, "sites": [["La", "3a", 0, 0, 0], ["La", "6c", 0, 0, 0.1387], ["Ni", "6c", 0, 0, 0.3331], ["Rh", "3b", 0, 0, 0.5], ["Rh", "18h", 0.1663, 0.8337, 0.2553]], "relaxed_in": "r²SCAN", "starting_structure": "a calculated one from the Open Quantum Materials Database"}, "values": {"plasma_frequency_eV": 3.02, "rms_fermi_velocity_1e5_m_per_s": 2.82, "resistivity_times_mean_free_path_1e-16_ohm_m2": 16.5, "lowest_plasma_frequency_eV": 2.48, "highest_plasma_frequency_eV": 3.25, "resistivity_times_mean_free_path_along_best_axis_1e-16_ohm_m2": 14.8, "resistivity_times_mean_free_path_along_worst_axis_1e-16_ohm_m2": 21.3}, "ground_state": {"method": "r²SCAN", "program": "dft", "energy_above_hull_meV_per_atom": 5, "magnetic_order": "none"}, "notes_on_the_results": {"notes": ["The plasma frequency is 3.25 eV in the ab plane and 2.48 along c, with a root mean square of 3.02. On their own k-mesh, these sums have 0.76 states per eV and atom at the Fermi level.", "The resistivity times λ is 14.8 × 10⁻¹⁶ Ω m² in the ab plane and 21.3 along c, with a harmonic mean of 16.5."]}, "run_times": {"this_property": ["r²SCAN single point with band energies (12 atoms, 256 k-points, bands at 48 k-points): 30 s on 4 vCPUs (AMD EPYC).", "r²SCAN single point with band energies, 6 runs (12 atoms, 256 k-points): from 15 s (bands at 132 k-points) to 30 s (bands at 320 k-points) on 16 vCPUs (AMD EPYC), summing to 2.3 min.", "BoltzTraP2, band interpolation and Boltzmann transport, 4 runs (12 atoms, 9 bands): from 4 s (48 irreducible k-points) to 7 s (728 irreducible k-points) on 4 vCPUs (AMD EPYC), summing to 21 s.", "Together these used 40 vCPU-minutes."]}}